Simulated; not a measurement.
{"formula": "Na5Pr4Si4O16F", "space_group": "I-4", "property": "point defect", "of": {"defect": "Zr on Pr's site"}, "method": {"name": "r²SCAN supercell at one k-point, searched from several starting structures in PBEsol, corrected for its size, and set against HSE06's band edges", "program": "VASP 6.6.1, with our DFT code for the band edges and the permittivity, and pydefect 0.10.1 for the correction"}, "notes": ["Charges from +1 to −1 were calculated, in a supercell of 90 atoms whose images lie 11.8 Å apart. There, at one mean-value k-point, away from Γ, VASP relaxed 13 defect structures with PBEsol, and then, with r²SCAN, the best at each charge that the defect held. A relaxation stops, often at its first step in the second functional, once it is predicted to gain under 4 meV more in the first or 8 meV in the second, and that gain is counted. One that runs out of steps may have up to 50 meV left. The size correction (after Kumagai and Oba) uses a static permittivity of 10.5 to 16.8 by axis.", "Aligned by the mean electrostatic potential, HSE06's valence-band top lies 0.78 eV below r²SCAN's, and its conduction-band bottom 0.15 eV above r²SCAN's, whose gap is 5.30 eV with the supercell's settings. The 4f electrons of Pr are held in the core, so any band edge, level or trapping that they would bring is left out. Unless it is said below, a deep level stays put while those edges move, so its depth changes by that edge's shift.", "The competing phases have Pr only as trivalent, so a real phase with another valence could raise the defect's least cost.", "Each charge's spin was chosen at a k-point that splits degenerate levels, and in PBEsol unless another came close there, so a higher one may be the true one. Only the nearest neighbours are listed, so longer bonds may be left out. HSE06 often makes so wide a gap too narrow, by a few tenths of an eV or, in the widest, by over 2 eV, so levels may lie further from one edge or both than is given, and one just inside the true gap may be missed. The edges' error also passes into the formation energies of charged states, and of those with a shallow or localised carrier.", "The remaining notes are on the crystal's structure and ground state.", "Pr is calculated as trivalent, with its 4f electrons held in the core, so their moment and levels are left out. Its PAW file is pslibrary's, regenerated with an added f projector that was set by agreement with VASP.", "Pr's filled 4f level can really lie above the anions' bands, and narrow the gap greatly.", "The gap in r²SCAN is usually too narrow, unless a real 4f level lies inside it."], "caution": "Some of these results are doubtful; see the notes after them.", "values": {"host_band_gap_eV": 6.24, "stable_charges": [1, 0], "further_charges_may_be_stable": true, "transition_levels": [{"charges": "+1/0", "above_valence_band_eV": 5.31, "below_conduction_band_eV": 0.93}], "formation_energy_with_fermi_level_at_valence_band_top_eV": {"+1": -3.4, "0": 1.91, "-1": 8.55}, "formation_energy_with_fermi_level_in_mid_gap_eV": -0.28, "growth_for_these_energies": {"favours_the_defect": "most", "chemical_potentials_from_elements_at_0_K_eV": {"Zr": -1.92, "Pr": -2.51}, "in_equilibrium_with": ["solid NaF from the Materials Project", "solid NaPr₉Si₆O₂₆ (structure by analogy)", "solid ZrSi from the Materials Project", "solid Na₂ZrSiO₅ from the Materials Project", "solid Na₂ZrSi₂O₇ from the Materials Project"]}, "unpaired_electrons_outside_4f_shells": {"+1": 0, "0": 1}, "capture_of_a_carrier": {"charge_before": 0, "captures": "hole", "zero_phonon_line_eV": 5.31, "relaxation_energy_eV": 1.3, "mean_phonon_energy_meV": 66, "huang_rhys_factor": 19.5, "classical_barrier_to_nonradiative_capture_eV": 3.11, "emission_peak_if_radiative_eV": 4.01, "emission_width_at_300_K_eV": 0.75}}, "structure": {"cell": {"a": 12.019, "c": 5.495}, "sites": [["Na", "2a", 0, 0, 0], ["Na", "8g", 0.0885, 0.3947, 0.4839], ["Pr", "8g", 0.1177, 0.8155, 0.48], ["Si", "8g", 0.1008, 0.2478, 0.991], ["O", "8g", 0.0371, 0.2183, 0.7378], ["O", "8g", 0.0452, 0.1832, 0.22], ["O", "8g", 0.1052, 0.3825, 0.0333], ["O", "8g", 0.2018, 0.7715, 0.0493], ["F", "2b", 0, 0, 0.5]], "relaxed_in": "r²SCAN", "starting_structure": "a calculated one from the Materials Project"}, "ground_state": {"method": "r²SCAN", "program": "our DFT code", "energy_above_hull_meV_per_atom": 0, "magnetic_order_without_4f_moments": "none"}, "notes_on_the_results": {"notes": ["No negative state was found to be stable in the gap (though the crossing (0/−1) lies only 0.40 eV inside the conduction band).", "At a charge of +1, it has 7 O at 2.17 to 2.52 Å and 1 F at 2.61 Å, where Pr had 7 O at 2.37 to 2.63 Å and 1 F at 2.63 Å. At a charge of 0, with one unpaired electron and 92% of the atoms' spin on one Zr, it has 7 O at 2.28 to 2.52 Å and 1 F at 2.47 Å, where Pr had 7 O at 2.37 to 2.63 Å and 1 F at 2.63 Å.", "At a charge of −1 it or the atoms near it can rearrange, but the best such structure that was found misses being stable by 0.40 eV where it comes nearest: it has 6 O at 2.19 to 2.66 Å and 1 F at 2.72 Å, where Pr had 7 O at 2.37 to 2.63 Å and 1 F at 2.63 Å (of which 1 O is now 3.50 Å away), and one O atom has moved 1.2 Å away from the defect's site.", "At a charge of 0 the defect can capture a hole from the valence-band top, which frees 5.31 eV. The atoms then move, by 3.1 amu^½ Å in mass-weighted distance, and give 1.30 eV to phonons, so the emission peaks at 4.01 eV. Of that relaxation, 0.48 eV is the correction for the cell's size, mostly for the ions' polarisation beyond it. The motion and its forces are only those within the cell. By the forces that set off that motion, the phonons' mean energy is 66 meV, and so the Huang–Rhys factor is 20. That makes the band 0.69 eV wide at half its height in the cold, and 0.75 eV at 300 K. The two states' parabolas cross 3.1 eV up, which is the classical barrier to capture without light. Any error in HSE06's gap passes into these energies. Stiff modes rule the phonons' mean energy, so the Huang–Rhys factor is a lower bound. This isn't the light of a transition within Zr's own d or f shells, which wasn't calculated. The hole is taken from its band's edge, though by this method it first traps itself in this crystal, by 1.01 eV, which would lower the zero-phonon line by as much. In our tests in GaN, this method's emission peaks were 0.15 to 0.9 eV too low.", "Where Zr has a partly filled d or f shell, its levels are less sure, since r²SCAN misplaces such a shell. At a charge of −1 a state with two unpaired electrons lay lowest in PBEsol, but had some of its charge in a band. So the one that was kept, with no unpaired electrons, may be an excited state, and that charge more stable than it seems.", "F₂ and O₂ are taken as no richer than at 1000 K and 1 bar, and all else is at 0 K. With the Fermi level less than 3.40 eV above the valence-band top its energy is below zero, so it would form until it had pushed the Fermi level back."], "on_the_method": {"known_error": "Twenty donors' levels were 0.15 eV from measured ones on average, but the seven deeper than 0.1 eV were 0.4 off and the worst 1.4; formation energies were 0.5 eV off for Schottky and Frenkel pairs, nearly all in halides, and a like calculation of neutral oxygen vacancies was 0.8 eV off."}}, "run_times": {"this_property": ["Our DFT code, r²SCAN single point (30 atoms, 24 k-points): 25 s on 4 vCPUs (Intel Xeon).", "Our DFT code, HSE06 single point with band energies (30 atoms, 24 k-points, bands at 1 k-point): 79 s on 16 vCPUs (AMD EPYC).", "Our DFT code, r²SCAN single point with band energies (30 atoms, 81 k-points, bands at 4 k-points): 14 s on 16 vCPUs (Intel Xeon).", "Our DFT code, r²SCAN DFPT Γ-point phonons, permittivity and Born charges with their ground state (30 atoms, 24 k-points): 25 min on 16 vCPUs (Intel Xeon).", "pydefect, finite-size charge corrections, 15 runs: 2 to 3 s each on 4 vCPUs (AMD EPYC), summing to 37 s.", "Its runs, timed or not, include those on the perfect crystal, and any on an element, but not those behind its hull of competing phases."]}}